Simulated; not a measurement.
{"formula": "Ru2HfSn", "space_group": "Fm-3m", "property": "shifts of the vibrations at Γ with pressure", "method": {"name": "harmonic modes at Γ, from force constants by perturbation theory in r²SCAN, in cells with 2% less and more volume, with the shape and atoms relaxed", "program": "The DFT code, with our own scripts for the modes and their slopes", "known_error": "In our only test on a metal, Sb, the slope was nearly twice the measured one, while in 14 insulators without moments, half of 62 measured slopes, all under 10 cm⁻¹ per GPa, were met within 0.4."}, "notes": ["A Grüneisen parameter is −d ln ν/d ln V, and a slope is that times the frequency over the bulk modulus, both at zero pressure and 0 K.", "In our tests, two codes' Grüneisen parameters differed by up to 0.15 for lines above 170 cm⁻¹, and mostly by up to 0.4 for those from 90 to 150, and none under 90 was compared. For a line near 90 cm⁻¹ that pressure softens fast, they were −5.9 and −4.4.", "In our tests on 20 non-magnetic metals in r²SCAN, 1.5 times the k-points along each axis changed the highest line's Grüneisen parameter by 3% or less in 18, and by 10 and 14% in the other two.", "The k-points can move a metal's low modes far: in our tests a denser mesh raised one by half in one metal, and made a large imaginary one real in another.", "The values leave out spin–orbit coupling."], "caution": "Some of these results are doubtful; see the notes after them.", "values": {"highest_mode_slope_cm-1_per_GPa": 2.0, "highest_mode_gruneisen_parameter": 1.91, "least_gruneisen_parameter_of_modes_from_50_cm-1": 1.9, "modes": [{"frequency_cm-1": 163, "symmetry": "T1u", "allowed_in": "infrared", "gruneisen_parameter": 1.9, "slope_cm-1_per_GPa": 1.4, "kinetic_energy_and_motion": "Hf 62%, Sn 25%"}, {"frequency_cm-1": 193, "symmetry": "T1u", "allowed_in": "infrared", "gruneisen_parameter": 2.24, "slope_cm-1_per_GPa": 2.0, "kinetic_energy_and_motion": "Sn 51%, Ru 47%"}, {"frequency_cm-1": 222, "symmetry": "T2g", "allowed_in": "Raman", "gruneisen_parameter": 1.91, "slope_cm-1_per_GPa": 2.0, "kinetic_energy_and_motion": "Ru 100%"}], "bulk_modulus_GPa": 217}, "structure": {"cell": {"a": 6.403}, "sites": [["Ru", "8c", 0.25, 0.25, 0.25], ["Hf", "4a", 0, 0, 0], ["Sn", "4b", 0.5, 0.5, 0.5]], "relaxed_in": "r²SCAN", "starting_structure": "a calculated one from the Open Quantum Materials Database"}, "ground_state": {"method": "r²SCAN", "program": "dft", "energy_above_hull_meV_per_atom": 0, "magnetic_order": "none"}, "notes_on_the_results": {"notes": ["If it's really a metal, free electrons largely hide the infrared lines.", "A separate calculation of its harmonic spectrum, by frozen waves, found no imaginary mode at its own wavevectors.", "The remaining notes are on the crystal's structure and ground state.", "The ground state's bands, in r²SCAN, touch or overlap only slightly, and that functional can close a real gap."]}, "run_times": {"this_property": ["r²SCAN relaxation in a fixed cell, 3 runs (4 atoms, 15×15×15 k-mesh, 1 step): 14 to 19 s each on 4 vCPUs (Intel Xeon), summing to 47 s.", "r²SCAN DFPT Γ-point phonons with their ground state, 3 runs (4 atoms, 15×15×15 k-mesh): 1.9 to 3.7 min each on 16 vCPUs, summing to 8.8 min.", "Together these used 2.4 vCPU-hours."]}}